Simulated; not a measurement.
{"formula": "Ca2AlTiSi2O9F", "space_group": "P-1", "property": "Bader charges", "method": {"name": "r²SCAN, with Bader's analysis of the density", "program": "our DFT code", "known_error": "In our tests on over 100 crystals, our DFT code's and VASP's mean charges of an element differed by 0.01 e in the median, and by about 0.3 e at most, in perchlorates, where our DFT code's match a calculation with all the electrons."}, "notes": ["Sites are numbered by element in the order of the structure's list, and are given only where an element's atoms differ by 0.05 e or more.", "A Bader charge is not an oxidation state: in a salt it's usually smaller, and in an alloy it also counts how the atoms share the space.", "Our own script averages the atoms' charges, and gives any maximum of the density on a bond between two like atoms of a non-metal or metalloid to those atoms.", "The remaining notes are on the crystal's structure and ground state.", "In a wide-gap oxide of Ti, V, Nb, Ta, Mo or W, the gap in r²SCAN is typically 0 to 15% below the measured edge of absorption, by our tests."], "values": {"mean_charges_e": {"Ca": 1.64, "Al": 2.62, "Ti": 2.4, "Si": 3.31, "O": -1.56, "F": -0.91}, "charges_of_unlike_sites_e": {"O1": -1.66, "O2": -1.55, "O3": -1.55, "O4": -1.53, "O5": -1.67, "O6": -1.66, "O7": -1.66, "O8": -1.2, "O9": -1.53}, "mean_basin_volumes_Å3": {"Ca": 11.7, "Al": 3.1, "Ti": 6.7, "Si": 2.8, "O": 14.2, "F": 11.3}}, "structure": {"cell": {"a": 5.388, "b": 6.99, "c": 10.32, "alpha": 106.65, "beta": 94.03, "gamma": 104.35}, "sites": [["Ca", "2i", 0.0024, 0.0847, 0.3319], ["Ca", "2i", 0.4986, 0.5844, 0.8357], ["Al", "1a", 0, 0, 0], ["Al", "1c", 0, 0.5, 0], ["Ti", "1f", 0.5, 0, 0.5], ["Ti", "1h", 0.5, 0.5, 0.5], ["Si", "2i", 0.023, 0.5902, 0.3353], ["Si", "2i", 0.4725, 0.9066, 0.1526], ["O", "2i", 0.0589, 0.4063, 0.8188], ["O", "2i", 0.1277, 0.8264, 0.442], ["O", "2i", 0.2344, 0.4589, 0.3391], ["O", "2i", 0.2449, 0.5392, 0.628], ["O", "2i", 0.2509, 0.9773, 0.8835], ["O", "2i", 0.26, 0.0385, 0.1486], ["O", "2i", 0.3544, 0.6644, 0.0524], ["O", "2i", 0.3911, 0.2155, 0.4662], ["O", "2i", 0.4447, 0.0977, 0.6926], ["F", "2i", 0.0988, 0.2844, 0.0356]], "relaxed_in": "r²SCAN", "starting_structure": "a calculated one from the Materials Project"}, "ground_state": {"method": "r²SCAN", "program": "our DFT code", "energy_above_hull_meV_per_atom": 3, "magnetic_order": "none"}, "run_times": {"this_property": ["Our DFT code, r²SCAN single point with Bader charges (32 atoms, 120 k-points): 27 s on 16 vCPUs (AMD EPYC)."]}}